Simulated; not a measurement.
{"formula": "Na7Ba14CaN6", "space_group": "R-3c", "property": "electric field gradients and quadrupole couplings", "method": {"name": "r²SCAN+rVV10", "program": "dft", "known_error": "In our tests on 74 crystals, none a known magnet or with a U, 83 quadrupole couplings lay typically 10% from the measured ones, but small ones can be far off, and in four salts with nearly degenerate d orbitals Fe's Mössbauer splittings were mostly 1.6 to 3 times too large."}, "notes": ["The gradients are those of the magnetic state, whose order, uneven filling of the orbitals or slight distortion can give a site a gradient or an asymmetry that the structure's symmetry forbids. An NQR line leaves out the hyperfine field of that order, which would split it."], "caution": "Some of these results are doubtful; see the notes after them.", "structure": {"cell": {"a": 11.316, "c": 62.973}, "sites": [["Na", "12c", 0, 0, 0.1658], ["Na", "12c", 0, 0, 0.2224], ["Na", "18e", 0.2908, 0, 0.25], ["Ba", "12c", 0, 0, 0.0524], ["Ba", "36f", 0.0119, 0.2782, 0.1205], ["Ba", "36f", 0.0409, 0.4218, 0.6494], ["Ca", "6b", 0, 0, 0], ["N", "36f", 0.0343, 0.1978, 0.0234]], "relaxed_in": "r²SCAN+rVV10", "starting_structure": "a calculated one from the Materials Project"}, "values": {"sites": null}, "ground_state": {"method": "r²SCAN+rVV10", "program": "dft", "energy_above_hull_meV_per_atom": 0, "magnetic_order": "ferromagnetic", "kind_of_order_is_decided_in_this_method": false}, "notes_on_the_results": {"notes": ["The gradients are for atoms at rest. Vzz is the tensor's principal value of largest size, in 10²¹ V/m², and η its asymmetry. C_Q is the size of eQVzz/h, for ²³Na, which has spin 3/2 and Q = +104 mb (Stone, IAEA, INDC(NDS)-0833, 2021). A site's number counts its element's sites in the structure's order. None is given as a value, since a gradient at Na didn't settle.", "At Na1, Vzz = −0.42 along c (towards a neighbouring Na) and η = 0, so ²³Na has C_Q = 1.05 MHz and its NQR line at 0.527 MHz. A coarser mesh of k-points changes it by 20%.", "The gradient at Na2 didn't settle, since its Vzz of about −0.01 changes by 0.07 on a coarser mesh of k-points.", "At Na3, Vzz = −0.46 at right angles to c and η = 0.69, so ²³Na has C_Q = 1.16 MHz and its NQR line at 0.623 MHz. A coarser mesh of k-points changes it by 10%.", "Vzz at other sites: Ba1 −3.81, Ba2 −18.0, Ba3 −5.61, Ca −0.22, N −2.09.", "At another element's site that isn't called unsure, a coarser mesh of k-points may change the gradient by up to a quarter, or by 0.04 × 10²¹ V/m² where it is small.", "The remaining notes are on the crystal's structure and ground state.", "The magnetic order is undecided, since no order with opposed spins was tried. DFT often gives a metal weak moments that the real one lacks, so this one's may not be real."]}, "run_times": {"this_property": ["r²SCAN+rVV10 single point with electric field gradients (56 atoms, 49 k-points, spin-polarised): 12 min on 16 vCPUs (Intel Xeon).", "r²SCAN+rVV10 single point with electric field gradients (56 atoms, 32 k-points, spin-polarised): 23 min on 32 vCPUs (AMD EPYC).", "Together these used 16 vCPU-hours."]}}